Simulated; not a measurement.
{"formula": "CsCN3O6", "space_group": "P2_1/c", "property": "spin–orbit splittings at the band edges", "method": {"name": "r²SCAN with spin–orbit coupling", "program": "dft", "known_error": "In our tests on 11 semiconductors with no atom heavier than tellurium, r²SCAN's split-off energies were typically 5% under the measured ones (in Carrier and Wei, arXiv:cond-mat/0403409), while its gaps are usually too narrow, and its spin splittings have had only one test against measurement (Sakano et al., arXiv:1205.3005)."}, "notes": ["The bands, and so the gap, were made self-consistent with spin–orbit coupling, with no atom moved.", "The crystal has an inversion, which with time reversal keeps every level twofold, so no band's spins are split.", "Coordinates of k are in the reciprocal axes of the conventional cell.", "The remaining notes are on the crystal's structure and ground state.", "The gap in r²SCAN is typically 20 to 30% too narrow, by our tests."], "structure": {"cell": {"a": 8.147, "b": 8.396, "c": 11.494, "beta": 124.97}, "sites": [["Cs", "4e", 0.1216, 0.1204, 0.3842], ["C", "4e", 0.4, 0.6006, 0.6213], ["N", "4e", 0.2766, 0.5173, 0.6522], ["N", "4e", 0.3178, 0.7207, 0.519], ["N", "4e", 0.4021, 0.0487, 0.8107], ["O", "4e", 0.1332, 0.7394, 0.4463], ["O", "4e", 0.1526, 0.5926, 0.6586], ["O", "4e", 0.301, 0.1275, 0.1714], ["O", "4e", 0.3101, 0.0731, 0.865], ["O", "4e", 0.3242, 0.5204, 0.1951], ["O", "4e", 0.4289, 0.6958, 1.0034]], "relaxed_in": "r²SCAN", "starting_structure": "a measured one from the Crystallography Open Database"}, "values": {"r²SCAN_gap_without_the_coupling_eV": 2.56, "r²SCAN_gap_with_the_coupling_eV": 2.56, "valence_top_at": "near k = (0.5, 0.33, −0.33)", "conduction_bottom_at": "zone-boundary point k = (0.5, 0, 0)", "valence_spin_splitting_meV": 0, "valence_spin_splitting_coefficient_α_eV_Å": 0, "conduction_spin_splitting_meV": 0, "conduction_spin_splitting_coefficient_α_eV_Å": 0}, "ground_state": {"method": "r²SCAN", "program": "dft", "energy_above_hull_meV_per_atom": 473, "magnetic_order": "none"}, "notes_on_the_results": {"notes": ["Without the coupling, neither edge is a threefold level that lies clear of the other bands, so no split-off energy is given."]}, "run_times": {"this_property": ["r²SCAN+SOC single point with band energies (44 atoms, 3×3×3 k-mesh, with a search for the band edges over many further k-points): 37 s on 16 vCPUs (AMD EPYC)."]}}